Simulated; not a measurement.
{"formula": "CoAl", "space_group": "Pm-3m", "property": "relaxed structure and ground state", "method": {"name": "r²SCAN", "program": "dft", "in_general": "The crystal is relaxed with density functional theory in a plane-wave PAW code, using r²SCAN, a meta-GGA functional, with spin. DFT starts from a learned potential's guess (PET-MAD or PET-OMat) where that lies near the starting structure, and from the starting structure too where the guess goes far. A few collinear magnetic orders are tried wherever a moment survives, and the relaxation keeps the starting symmetry unless such an order lowers it. All this is at 0 K, for perfectly ordered crystals, without zero-point energy, spin–orbit coupling, a Hubbard U or long-range dispersion forces.", "caveats": ["In our tests r²SCAN made most magnetic metals' net moments too large, a few by over half. A weak moment can be several times too large, and even a large one may not be real.", "r²SCAN puts the magnetic metals Cr, Fe and Co too low in energy beside many of their compounds, so one that has been made can seem unstable, most of all where that element is among its competing phases. In our tests, the formation energies of CoSb, Co₂P, Zr₂Co, HfCo₂, FeGe, FeSi and Cr₃Si lay about 0.1 to 0.2 eV per atom above measured ones, but those of Pt's alloys with Cr or Fe (CrPt₃, FePt, FePt₃ and Fe₃Pt) lay about as far below."]}, "notes": ["r²SCAN puts the magnetic metals Cr, Fe and Co too low in energy beside many of their compounds, so one that has been made can seem unstable, most of all where that element is among its competing phases. In our tests, the formation energies of CoSb, Co₂P, Zr₂Co, HfCo₂, FeGe, FeSi and Cr₃Si lay about 0.1 to 0.2 eV per atom above measured ones, but those of Pt's alloys with Cr or Fe (CrPt₃, FePt, FePt₃ and Fe₃Pt) lay about as far below.", "In our tests r²SCAN made most magnetic metals' net moments too large, a few by over half. A weak moment can be several times too large, and even a large one may not be real."], "caution": "Some of these results are doubtful; see the notes after them.", "structure": {"cell": {"a": 2.834}, "sites": [["Co", "1a", 0, 0, 0], ["Al", "1b", 0.5, 0.5, 0.5]], "relaxed_in": "r²SCAN", "starting_structure": "a calculated one from the Open Quantum Materials Database", "before_relaxation": {"space_group": "Pm-3m", "cell": {"a": 2.82}, "sites": [["Co", "1a", 0, 0, 0], ["Al", "1b", 0.5, 0.5, 0.5]]}}, "values": {"volume_Å3_per_atom": 11.38, "density_g_per_cm3": 6.27, "formation_energy_eV_per_atom": -0.537, "cohesive_energy_eV_per_atom": 4.7, "band_gap_eV": 0.0, "magnetic_order": "antiferromagnetic", "net_spin_moment_μB_per_formula_unit": 0.0, "largest_atomic_spin_moment_μB": 0.59}, "notes_on_the_results": {"notes": ["Relaxed CoAl: space group Pm-3m, 2 atoms in the primitive cell, 11.38 Å³ per atom, 6.27 g/cm³", "Neighbours: Co has 8 Al at 2.45 Å and 6 Co at 2.83 Å. Al has 8 Co at 2.45 Å and 6 Al at 2.83 Å.", "Formation energy: −0.537 eV per atom, from ferromagnetic fcc Co (space group Fm-3m, lower in r²SCAN than its usual form) and fcc Al (space group Fm-3m).", "Cohesive energy: 4.70 eV per atom, from free atoms. The elements' own are Co 4.73, Al 3.59. The calculated values leave out spin–orbit coupling.", "Magnetism: antiferromagnetic, with no net moment. Spins are opposed in 2/3 of the Co–Co pairs at 2.83 Å and in 2/3 at 4.01 Å. The spins form alternating (110) layers, 2.0 Å apart. The moments within atomic spheres, whose radii are about 0.4 of each atom's shortest bond and so grow with it, are Co ±0.59 μB.", "This is the lowest state found from six collinear starts. On the structure relaxed from parallel spins, rougher runs with fewer k-points give the states these energies in meV per Co, by the share of Co–Co pairs that are opposed: 1/3 at 2.82 Å (0.4 μB on Co), −14.3; this order (2/3 at 2.82 Å), −14.0; half at 2.82 Å (0.4 μB on Co), −10.4; parallel (0.2 μB on Co), 0. With each relaxed and with the full k-points, this state lies 21 meV per Co below parallel spins. The order that is lowest in the list has no final run to set against this one, so the pattern of the opposed spins is in doubt. The list leaves out the state without moments, which lies at +1.2.", "This order strains the crystal by up to 1.7%, which is averaged out in the structure above.", "Band gap (r²SCAN): none, so it is a metal. Its electrons could fill whole bands, but these overlap the next by at least 1.57 eV. The density of states at the Fermi level, averaged over about 0.1 eV, is 0.18 per eV per atom."], "on_the_method": {"caveats": ["The order that is lowest in the list has no final run to set against this one, so the pattern of the opposed spins is in doubt."]}}, "run_times": {"this_calculation": ["r²SCAN single point, 9 runs: from 3 s (2 atoms, 500 k-points, spin-polarised) to 7 s (4 atoms, 1,458 k-points, spin-polarised, light settings) on 4 vCPUs (AMD EPYC), summing to 50 s.", "r²SCAN single point (8 atoms, 864 k-points, spin-polarised, light settings): 6 s on 16 vCPUs (Intel Xeon).", "r²SCAN relaxation, 4 runs (spin-polarised): from 9 s (2 atoms, 4,000 k-points, 6 steps) to 13 s (2 atoms, 9,826 k-points, 4 steps) on 4 vCPUs (AMD EPYC), summing to 43 s.", "r²SCAN relaxation (4 atoms, 5,488 k-points, spin-polarised, 5 steps): 16 s on 16 vCPUs (Intel Xeon).", "r²SCAN single point with band energies (4 atoms, 5,488 k-points, bands at 405 k-points, spin-polarised): 9 s on 16 vCPUs (Intel Xeon).", "Together these used 14 vCPU-minutes."]}}